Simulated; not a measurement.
{"material": "amorphous Tm₀.₇Sc₀.₃O₁.₅ on GaN", "family": "amorphous insulators on GaN and silicon carbide", "design": {"channel": "GaN", "host": "Tm", "guest": "Sc", "share": 0.3, "nitrogen": 0}, "what": "one periodic stack of amorphous Tm₀.₇Sc₀.₃O₁.₅ and GaN(0001), with two interfaces", "formula": "Ga120Sc12Tm28H18N120O69", "method": "Quenched from the melt with the learned potential PET-MAD, and partly relaxed in r²SCAN (our DFT code) with the channel's inner planes held. The barriers use this stack's line-up, HSE06 edges for the channel, and dielectric-dependent PBE0 edges for the vibrating glass. The channel is two mirrored halves, whose backs are capped with hydrogen and face each other across a gap.", "check_against_measurements": {"summary": "Barriers for holes were compared with 18 photoemission values from three groups, mostly of simple oxides on GaN. A change of insulator within one group's values was 0.63 eV off, against 1.03 eV for predicting no change, but among the metal oxides alone it was hardly better than predicting no change. Barriers for electrons failed the same check (1.6 eV off, no better than no change), and oxynitrides, the interface's own dipole and the other properties are unchecked.", "properties": {"barrier for holes": {"bar": "missed, with an error in a change of 0.63 eV, where 0.5 was allowed and predicting no change gives 1.03", "least_change_taken_as_resolved": "0.65 eV"}}, "failed": {"barrier for electrons": "an error in a change of 1.63 eV, against a bar of 0.50 and 1.60 for predicting no change"}}, "known_limit": "Against 12 measured cases on GaN and SiC, ten of this method's conduction edges were within about 0.8 eV, as often high as low. MgO's was about 3 eV too low, and that of an oxide of Al and Ti 1.5 eV too high. So a change in the barrier for electrons between insulators was no better than predicting none. Where our DFT code holds a lanthanide's 4f shell in the core, it uses pslibrary's PAW files with an added f projector. That projector was set by agreement with VASP, so a repeat in VASP isn't wholly independent.", "caveats": ["The learned potential treated Tm as Lu. DFT has Tm with its 4f shell in the core, so the edges leave out any 4f levels.", "By our own rule, a cell is partly crystallised if its cations' strongest Bragg peak is over half a perfect crystal's. Glassy ones have 0.15 to 0.4 of it, and some lie between.", "The hybrid's gaps of these glasses can miss those of real films by about 2 eV either way. Silica's is 9.9 eV against a measured 8.9 (Afanas'ev and Stesmans, 2000), and MgO's barriers on GaN are 2.3 eV for holes and 0.1 for electrons, against a measured 1.2 and 2.8 (Supardan and colleagues, 2019)."], "quench_ps": 13.8, "partly_crystallised": false, "strongest_bragg_peak_of_the_cations": 0.463, "barriers_ev": {"electrons": 1.266, "holes": 1.437}, "r2scan_gap_at_one_k_point_ev": 1.985, "largest_force_left_ev_angstrom": 0.087, "structure_from_learned_potential": {"lattice_angstrom": [[9.567, 5.524, 0.0], [-9.567, 5.524, 0.0], [0.0, 0.0, 44.659]], "sites_fractional": [["Ga", 0.0, 0.503, 0.6293], ["Ga", 0.168, 0.8359, 0.6271], ["Ga", 0.9984, 0.0037, 0.6282], ["Ga", 0.1665, 0.3336, 0.6282], ["Ga", 0.3343, 0.6714, 0.626], ["Ga", 0.3383, 0.173, 0.6277], ["Ga", 0.5069, 0.503, 0.6295], ["Ga", 0.6659, 0.8361, 0.6273], ["Ga", 0.5, 0.0041, 0.6274], ["Ga", 0.6695, 0.3375, 0.6298], ["Ga", 0.8346, 0.6698, 0.6296], ["Ga", 0.8365, 0.1723, 0.6279], ["N", 0.1653, 0.6684, 0.6135], ["N", 0.334, 0.0029, 0.6134], ["N", 0.1678, 0.1679, 0.614], ["N", 0.3355, 0.5023, 0.6146], ["N", 0.5007, 0.8379, 0.613], ["N", 0.5046, 0.3371, 0.6137], ["N", 0.6699, 0.6712, 0.614], ["N", 0.8342, 0.0044, 0.6136], ["N", 0.6683, 0.1696, 0.6142], ["N", 0.8338, 0.5035, 0.6144], ["N", 0.0015, 0.8377, 0.6142], ["N", 0.002, 0.3376, 0.614], ["Ga", 0.166, 0.6664, 0.5699], ["Ga", 0.3334, 0.0004, 0.5699], ["Ga", 0.1667, 0.1666, 0.5702], ["Ga", 0.334, 0.4999, 0.5705], ["Ga", 0.5004, 0.8342, 0.5696], ["Ga", 0.5012, 0.3341, 0.5703], ["Ga", 0.6671, 0.6667, 0.5704], ["Ga", 0.8337, 0.0007, 0.57], ["Ga", 0.667, 0.1675, 0.5704], ["Ga", 0.8332, 0.5005, 0.5707], ["Ga", 0.9996, 0.8337, 0.5704], ["Ga", 0.0005, 0.3343, 0.5703], ["N", 0.0, 0.5, 0.5558], ["N", 0.1667, 0.8333, 0.5558], ["N", 0.0, 0.0, 0.5558], ["N", 0.1667, 0.3333, 0.5558], ["N", 0.3333, 0.6667, 0.5558], ["N", 0.3333, 0.1667, 0.5558], ["N", 0.5, 0.5, 0.5558], ["N", 0.6667, 0.8333, 0.5558], ["N", 0.5, 0.0, 0.5558], ["N", 0.6667, 0.3333, 0.5558], ["N", 0.8333, 0.6667, 0.5558], ["N", 0.8333, 0.1667, 0.5558], ["Ga", 0.0, 0.5, 0.5119], ["Ga", 0.1667, 0.8333, 0.5119], ["Ga", 0.0, 0.0, 0.5119], ["Ga", 0.1667, 0.3333, 0.5119], ["Ga", 0.3333, 0.6667, 0.5119], ["Ga", 0.3333, 0.1667, 0.5119], ["Ga", 0.5, 0.5, 0.5119], ["Ga", 0.6667, 0.8333, 0.5119], ["Ga", 0.5, 0.0, 0.5119], ["Ga", 0.6667, 0.3333, 0.5119], ["Ga", 0.8333, 0.6667, 0.5119], ["Ga", 0.8333, 0.1667, 0.5119], ["N", 0.1667, 0.6667, 0.4976], ["N", 0.3333, 1.0, 0.4976], ["N", 0.1667, 0.1667, 0.4976], ["N", 0.3333, 0.5, 0.4976], ["N", 0.5, 0.8333, 0.4976], ["N", 0.5, 0.3333, 0.4976], ["N", 0.6667, 0.6667, 0.4976], ["N", 0.8333, 1.0, 0.4976], ["N", 0.6667, 0.1667, 0.4976], ["N", 0.8333, 0.5, 0.4976], ["N", 0.0, 0.8333, 0.4976], ["N", 1.0, 0.3333, 0.4976], ["Ga", 0.1667, 0.6667, 0.4538], ["Ga", 0.3333, 1.0, 0.4538], ["Ga", 0.1667, 0.1667, 0.4538], ["Ga", 0.3333, 0.5, 0.4538], ["Ga", 0.5, 0.8333, 0.4538], ["Ga", 0.5, 0.3333, 0.4538], ["Ga", 0.6667, 0.6667, 0.4538], ["Ga", 0.8333, 1.0, 0.4538], ["Ga", 0.6667, 0.1667, 0.4538], ["Ga", 0.8333, 0.5, 0.4538], ["Ga", 0.0, 0.8333, 0.4538], ["Ga", 1.0, 0.3333, 0.4538], ["N", 0.0, 0.5, 0.4395], ["N", 0.1667, 0.8333, 0.4395], ["N", 0.0, 0.0, 0.4395], ["N", 0.1667, 0.3333, 0.4395], ["N", 0.3333, 0.6667, 0.4395], ["N", 0.3333, 0.1667, 0.4395], ["N", 0.5, 0.5, 0.4395], ["N", 0.6667, 0.8333, 0.4395], ["N", 0.5, 0.0, 0.4395], ["N", 0.6667, 0.3333, 0.4395], ["N", 0.8333, 0.6667, 0.4395], ["N", 0.8333, 0.1667, 0.4395], ["Ga", 0.0, 0.5, 0.3956], ["Ga", 0.1667, 0.8333, 0.3956], ["Ga", 0.0, 0.0, 0.3956], ["Ga", 0.1667, 0.3333, 0.3956], ["Ga", 0.3333, 0.6667, 0.3956], ["Ga", 0.3333, 0.1667, 0.3956], ["Ga", 0.5, 0.5, 0.3956], ["Ga", 0.6667, 0.8333, 0.3956], ["Ga", 0.5, 0.0, 0.3956], ["Ga", 0.6667, 0.3333, 0.3956], ["Ga", 0.8333, 0.6667, 0.3956], ["Ga", 0.8333, 0.1667, 0.3956], ["N", 0.1667, 0.6667, 0.3813], ["N", 0.3333, 1.0, 0.3813], ["N", 0.1667, 0.1667, 0.3813], ["N", 0.3333, 0.5, 0.3813], ["N", 0.5, 0.8333, 0.3813], ["N", 0.5, 0.3333, 0.3813], ["N", 0.6667, 0.6667, 0.3813], ["N", 0.8333, 1.0, 0.3813], ["N", 0.6667, 0.1667, 0.3813], ["N", 0.8333, 0.5, 0.3813], ["N", 0.0, 0.8333, 0.3813], ["N", 1.0, 0.3333, 0.3813], ["H", 0.3333, 1.0, 0.3585], ["H", 0.1667, 0.1667, 0.3585], ["H", 0.3333, 0.5, 0.3585], ["H", 0.5, 0.8333, 0.3585], ["H", 0.6667, 0.6667, 0.3585], ["H", 0.6667, 0.1667, 0.3585], ["H", 0.8333, 0.5, 0.3585], ["H", 0.0, 0.8333, 0.3585], ["H", 1.0, 0.3333, 0.3585], ["Ga", 0.9984, 0.4942, 0.9994], ["Ga", 0.1695, 0.8313, 0.9983], ["Ga", 0.9927, 0.9935, 0.9992], ["Ga", 0.1622, 0.325, 0.9995], ["Ga", 0.3309, 0.6638, 0.9987], ["Ga", 0.3342, 0.1654, 0.9996], ["Ga", 0.5025, 0.495, 0.9994], ["Ga", 0.667, 0.8234, 0.9992], ["Ga", 0.5021, 0.9987, 0.0088], ["Ga", 0.6694, 0.3318, 0.9998], ["Ga", 0.8391, 0.6643, 0.0012], ["Ga", 0.8277, 0.1558, 0.0009], ["N", 0.1655, 0.6628, 0.0139], ["N", 0.3337, 0.998, 0.0144], ["N", 0.1644, 0.1596, 0.014], ["N", 0.3331, 0.4966, 0.0129], ["N", 0.5005, 0.829, 0.0139], ["N", 0.5008, 0.3294, 0.0143], ["N", 0.6677, 0.6595, 0.0147], ["N", 0.8284, 0.9913, 0.0154], ["N", 0.667, 0.1659, 0.0161], ["N", 0.8344, 0.4956, 0.0151], ["N", 0.0054, 0.8342, 0.0141], ["N", 0.9963, 0.3261, 0.0139], ["Ga", 0.1663, 0.6662, 0.0576], ["Ga", 0.3311, 0.9998, 0.0589], ["Ga", 0.1658, 0.1655, 0.0577], ["Ga", 0.3333, 0.4993, 0.0573], ["Ga", 0.5003, 0.8305, 0.0587], ["Ga", 0.5004, 0.3333, 0.0578], ["Ga", 0.6669, 0.6655, 0.0581], ["Ga", 0.8331, 0.9986, 0.0584], ["Ga", 0.6688, 0.1689, 0.0596], ["Ga", 0.8339, 0.4996, 0.0582], ["Ga", 0.0011, 0.8341, 0.0578], ["Ga", 0.0001, 0.333, 0.0577], ["N", 0.0, 0.5, 0.0725], ["N", 0.1667, 0.8333, 0.0725], ["N", 0.0, 0.0, 0.0725], ["N", 0.1667, 0.3333, 0.0725], ["N", 0.3333, 0.6667, 0.0725], ["N", 0.3333, 0.1667, 0.0725], ["N", 0.5, 0.5, 0.0725], ["N", 0.6667, 0.8333, 0.0725], ["N", 0.5, 0.0, 0.0725], ["N", 0.6667, 0.3333, 0.0725], ["N", 0.8333, 0.6667, 0.0725], ["N", 0.8333, 0.1667, 0.0725], ["Ga", 0.0, 0.5, 0.1163], ["Ga", 0.1667, 0.8333, 0.1163], ["Ga", 0.0, 0.0, 0.1163], ["Ga", 0.1667, 0.3333, 0.1163], ["Ga", 0.3333, 0.6667, 0.1163], ["Ga", 0.3333, 0.1667, 0.1163], ["Ga", 0.5, 0.5, 0.1163], ["Ga", 0.6667, 0.8333, 0.1163], ["Ga", 0.5, 0.0, 0.1163], ["Ga", 0.6667, 0.3333, 0.1163], ["Ga", 0.8333, 0.6667, 0.1163], ["Ga", 0.8333, 0.1667, 0.1163], ["N", 0.1667, 0.6667, 0.1306], ["N", 0.3333, 1.0, 0.1306], ["N", 0.1667, 0.1667, 0.1306], ["N", 0.3333, 0.5, 0.1306], ["N", 0.5, 0.8333, 0.1306], ["N", 0.5, 0.3333, 0.1306], ["N", 0.6667, 0.6667, 0.1306], ["N", 0.8333, 1.0, 0.1306], ["N", 0.6667, 0.1667, 0.1306], ["N", 0.8333, 0.5, 0.1306], ["N", 0.0, 0.8333, 0.1306], ["N", 1.0, 0.3333, 0.1306], ["Ga", 0.1667, 0.6667, 0.1745], ["Ga", 0.3333, 1.0, 0.1745], ["Ga", 0.1667, 0.1667, 0.1745], ["Ga", 0.3333, 0.5, 0.1745], ["Ga", 0.5, 0.8333, 0.1745], ["Ga", 0.5, 0.3333, 0.1745], ["Ga", 0.6667, 0.6667, 0.1745], ["Ga", 0.8333, 1.0, 0.1745], ["Ga", 0.6667, 0.1667, 0.1745], ["Ga", 0.8333, 0.5, 0.1745], ["Ga", 0.0, 0.8333, 0.1745], ["Ga", 1.0, 0.3333, 0.1745], ["N", 0.0, 0.5, 0.1888], ["N", 0.1667, 0.8333, 0.1888], ["N", 0.0, 0.0, 0.1888], ["N", 0.1667, 0.3333, 0.1888], ["N", 0.3333, 0.6667, 0.1888], ["N", 0.3333, 0.1667, 0.1888], ["N", 0.5, 0.5, 0.1888], ["N", 0.6667, 0.8333, 0.1888], ["N", 0.5, 0.0, 0.1888], ["N", 0.6667, 0.3333, 0.1888], ["N", 0.8333, 0.6667, 0.1888], ["N", 0.8333, 0.1667, 0.1888], ["Ga", 0.0, 0.5, 0.2326], ["Ga", 0.1667, 0.8333, 0.2326], ["Ga", 0.0, 0.0, 0.2326], ["Ga", 0.1667, 0.3333, 0.2326], ["Ga", 0.3333, 0.6667, 0.2326], ["Ga", 0.3333, 0.1667, 0.2326], ["Ga", 0.5, 0.5, 0.2326], ["Ga", 0.6667, 0.8333, 0.2326], ["Ga", 0.5, 0.0, 0.2326], ["Ga", 0.6667, 0.3333, 0.2326], ["Ga", 0.8333, 0.6667, 0.2326], ["Ga", 0.8333, 0.1667, 0.2326], ["N", 0.1667, 0.6667, 0.247], ["N", 0.3333, 1.0, 0.247], ["N", 0.1667, 0.1667, 0.247], ["N", 0.3333, 0.5, 0.247], ["N", 0.5, 0.8333, 0.247], ["N", 0.5, 0.3333, 0.247], ["N", 0.6667, 0.6667, 0.247], ["N", 0.8333, 1.0, 0.247], ["N", 0.6667, 0.1667, 0.247], ["N", 0.8333, 0.5, 0.247], ["N", 0.0, 0.8333, 0.247], ["N", 1.0, 0.3333, 0.247], ["H", 0.3333, 1.0, 0.2698], ["H", 0.1667, 0.1667, 0.2698], ["H", 0.3333, 0.5, 0.2698], ["H", 0.5, 0.8333, 0.2698], ["H", 0.6667, 0.6667, 0.2698], ["H", 0.6667, 0.1667, 0.2698], ["H", 0.8333, 0.5, 0.2698], ["H", 0.0, 0.8333, 0.2698], ["H", 1.0, 0.3333, 0.2698], ["Tm", 0.5079, 0.2059, 0.7004], ["Tm", 0.917, 0.7939, 0.8712], ["O", 0.5808, 0.9268, 0.9067], ["O", 0.9924, 0.4872, 0.958], ["O", 0.497, 0.0429, 0.7793], ["O", 0.1945, 0.7035, 0.7261], ["Tm", 0.4884, 0.9061, 0.8113], ["O", 0.6996, 0.2883, 0.9008], ["O", 0.9674, 0.9996, 0.9584], ["O", 0.3917, 0.6181, 0.8966], ["Sc", 0.4054, 0.4119, 0.8669], ["O", 0.6764, 0.3275, 0.6708], ["O", 0.5095, 0.5073, 0.6699], ["Tm", 0.6052, 0.7893, 0.8734], ["O", 0.4326, 0.0277, 0.8419], ["Tm", 0.333, 0.4896, 0.9374], ["O", 0.806, 0.0141, 0.7214], ["O", 0.6691, 0.7956, 0.959], ["O", 0.1915, 0.369, 0.7839], ["Tm", 0.1725, 0.0175, 0.6912], ["Tm", 0.0088, 0.1897, 0.7003], ["O", 0.7813, 0.1218, 0.9612], ["Tm", 0.0596, 0.2522, 0.8804], ["Tm", 0.8888, 0.3108, 0.8162], ["Sc", 0.8105, 0.9825, 0.8125], ["O", 0.8077, 0.1499, 0.787], ["O", 0.5043, 0.5453, 0.7813], ["Sc", 0.52, 0.7146, 0.751], ["O", 0.855, 0.5091, 0.7249], ["O", 0.8844, 0.1439, 0.9068], ["O", 0.6386, 0.875, 0.7831], ["O", 0.3468, 0.7173, 0.7857], ["O", 0.9945, 0.0135, 0.6704], ["Tm", 0.8544, 0.301, 0.9324], ["O", 0.5165, 0.344, 0.7356], ["O", 0.001, 0.8571, 0.7214], ["O", 0.161, 0.8485, 0.7789], ["O", 0.3417, 0.6731, 0.9575], ["Sc", 0.7167, 0.4387, 0.869], ["O", 0.3221, 0.9991, 0.7215], ["O", 0.7621, 0.8083, 0.9026], ["O", 0.1677, 0.3323, 0.6697], ["O", 0.8605, 0.6162, 0.9015], ["Tm", 0.5172, 0.27, 0.9286], ["Sc", 0.3224, 0.8753, 0.7546], ["O", 0.3335, 0.5296, 0.7335], ["Tm", 0.252, 0.9942, 0.8698], ["O", 0.6457, 0.9619, 0.8443], ["Sc", 0.3415, 0.8336, 0.6922], ["Tm", 0.13, 0.5114, 0.7524], ["O", 0.0533, 0.4305, 0.8977], ["O", 0.2106, 0.7451, 0.8985], ["O", 0.0949, 0.8246, 0.8451], ["Tm", 0.0274, 0.6646, 0.9333], ["Tm", 0.1488, 0.2002, 0.8141], ["O", 0.4993, 0.6155, 0.8423], ["Tm", 0.6991, 0.5387, 0.7445], ["Sc", 0.6705, 0.0181, 0.6896], ["O", 0.8545, 0.6952, 0.6704], ["Tm", 0.7038, 0.6361, 0.9325], ["O", 0.0235, 0.5111, 0.7964], ["Sc", 0.8423, 0.3542, 0.6973], ["Sc", 0.7852, 0.9711, 0.934], ["O", 0.2944, 0.1926, 0.8471], ["Tm", 0.6063, 0.0954, 0.8756], ["Tm", 0.9977, 0.6883, 0.8066], ["O", 0.1783, 0.8406, 0.6696], ["O", 0.1981, 0.8349, 0.9575], ["Tm", 0.8101, 0.83, 0.6966], ["O", 0.4956, 0.0038, 0.6699], ["O", 0.2242, 0.4267, 0.8485], ["O", 0.7108, 0.2777, 0.8406], ["O", 0.9882, 0.5075, 0.6703], ["O", 0.3361, 0.1622, 0.9583], ["O", 0.5635, 0.4481, 0.8976], ["Tm", 0.3428, 0.5459, 0.808], ["O", 0.6741, 0.1721, 0.7196], ["O", 0.5526, 0.4059, 0.8366], ["Tm", 0.3425, 0.5125, 0.6859], ["O", 0.9617, 0.1802, 0.8375], ["O", 0.1676, 0.1633, 0.7267], ["O", 0.2607, 0.3096, 0.9032], ["O", 0.9926, 0.0116, 0.7948], ["Tm", 0.1048, 0.9882, 0.7597], ["Tm", 0.1541, 0.1256, 0.9349], ["O", 0.5073, 0.4851, 0.9572], ["O", 0.6771, 0.3188, 0.9592], ["O", 0.8416, 0.183, 0.6702], ["O", 0.6582, 0.6922, 0.7283], ["O", 0.8276, 0.5998, 0.842], ["O", 0.8678, 0.6698, 0.9609], ["O", 0.3372, 0.6832, 0.6676], ["O", 0.7761, 0.8126, 0.839], ["O", 0.8042, 0.6368, 0.7843], ["O", 0.1641, 0.3141, 0.9585], ["Sc", 0.6699, 0.6118, 0.8177], ["O", 0.672, 0.8607, 0.6681], ["Tm", 0.4642, 0.2012, 0.8143], ["Tm", 0.3354, 0.3401, 0.7518], ["Tm", 0.005, 0.6755, 0.6978], ["O", 0.295, 0.1769, 0.7847], ["O", 0.4971, 0.8697, 0.7274], ["O", 0.0848, 0.993, 0.8949], ["Tm", 0.3763, 0.8522, 0.9287], ["Sc", 0.6806, 0.053, 0.7536], ["Sc", 0.2137, 0.582, 0.8787], ["O", 0.0003, 0.3507, 0.7241], ["O", 0.347, 0.1712, 0.6687], ["O", 0.4199, 0.0623, 0.9053]]}, "structure_after_r2scan": {"lattice_angstrom": [[9.567, 5.524, 0.0], [-9.567, 5.524, 0.0], [0.0, 0.0, 44.659]], "sites_fractional": [["Ga", 0.9991, 0.5045, 0.6293], ["Ga", 0.1675, 0.8374, 0.627], ["Ga", 0.9978, 0.0055, 0.628], ["Ga", 0.1662, 0.3356, 0.6281], ["Ga", 0.3341, 0.6735, 0.6257], ["Ga", 0.3384, 0.1749, 0.6275], ["Ga", 0.5062, 0.5049, 0.6291], ["Ga", 0.6658, 0.8382, 0.6271], ["Ga", 0.4997, 0.0059, 0.6274], ["Ga", 0.6689, 0.339, 0.6297], ["Ga", 0.8343, 0.6718, 0.6295], ["Ga", 0.8357, 0.1737, 0.628], ["N", 0.1648, 0.6698, 0.6135], ["N", 0.3338, 0.0045, 0.6134], ["N", 0.1678, 0.17, 0.614], ["N", 0.3348, 0.504, 0.6144], ["N", 0.5006, 0.8399, 0.6129], ["N", 0.5045, 0.3389, 0.6136], ["N", 0.6697, 0.6731, 0.6139], ["N", 0.834, 0.0065, 0.6134], ["N", 0.6679, 0.1713, 0.6142], ["N", 0.8334, 0.5052, 0.6143], ["N", 0.0014, 0.8396, 0.6142], ["N", 0.0013, 0.3392, 0.614], ["Ga", 0.1656, 0.6665, 0.57], ["Ga", 0.3335, 0.0006, 0.5699], ["Ga", 0.1668, 0.1669, 0.5703], ["Ga", 0.3338, 0.5, 0.5705], ["Ga", 0.5005, 0.8346, 0.5696], ["Ga", 0.5013, 0.3344, 0.5703], ["Ga", 0.6673, 0.6671, 0.5705], ["Ga", 0.8336, 0.0011, 0.57], ["Ga", 0.667, 0.1677, 0.5704], ["Ga", 0.833, 0.5006, 0.5708], ["Ga", 0.9997, 0.8339, 0.5704], ["Ga", 0.0002, 0.3344, 0.5704], ["N", 0.0, 0.5, 0.5558], ["N", 0.1667, 0.8333, 0.5558], ["N", 0.0, 0.0, 0.5558], ["N", 0.1667, 0.3333, 0.5558], ["N", 0.3333, 0.6667, 0.5558], ["N", 0.3333, 0.1667, 0.5558], ["N", 0.5, 0.5, 0.5558], ["N", 0.6667, 0.8333, 0.5558], ["N", 0.5, 0.0, 0.5558], ["N", 0.6667, 0.3333, 0.5558], ["N", 0.8333, 0.6667, 0.5558], ["N", 0.8333, 0.1667, 0.5558], ["Ga", 0.0, 0.5, 0.5119], ["Ga", 0.1667, 0.8333, 0.5119], ["Ga", 0.0, 0.0, 0.5119], ["Ga", 0.1667, 0.3333, 0.5119], ["Ga", 0.3333, 0.6667, 0.5119], ["Ga", 0.3333, 0.1667, 0.5119], ["Ga", 0.5, 0.5, 0.5119], ["Ga", 0.6667, 0.8333, 0.5119], ["Ga", 0.5, 0.0, 0.5119], ["Ga", 0.6667, 0.3333, 0.5119], ["Ga", 0.8333, 0.6667, 0.5119], ["Ga", 0.8333, 0.1667, 0.5119], ["N", 0.1667, 0.6667, 0.4976], ["N", 0.3333, 1.0, 0.4976], ["N", 0.1667, 0.1667, 0.4976], ["N", 0.3333, 0.5, 0.4976], ["N", 0.5, 0.8333, 0.4976], ["N", 0.5, 0.3333, 0.4976], ["N", 0.6667, 0.6667, 0.4976], ["N", 0.8333, 1.0, 0.4976], ["N", 0.6667, 0.1667, 0.4976], ["N", 0.8333, 0.5, 0.4976], ["N", 0.0, 0.8333, 0.4976], ["N", 1.0, 0.3333, 0.4976], ["Ga", 0.1667, 0.6667, 0.4538], ["Ga", 0.3333, 1.0, 0.4538], ["Ga", 0.1667, 0.1667, 0.4538], ["Ga", 0.3333, 0.5, 0.4538], ["Ga", 0.5, 0.8333, 0.4538], ["Ga", 0.5, 0.3333, 0.4538], ["Ga", 0.6667, 0.6667, 0.4538], ["Ga", 0.8333, 1.0, 0.4538], ["Ga", 0.6667, 0.1667, 0.4538], ["Ga", 0.8333, 0.5, 0.4538], ["Ga", 0.0, 0.8333, 0.4538], ["Ga", 1.0, 0.3333, 0.4538], ["N", 0.0, 0.5, 0.4395], ["N", 0.1667, 0.8333, 0.4395], ["N", 0.0, 0.0, 0.4395], ["N", 0.1667, 0.3333, 0.4395], ["N", 0.3333, 0.6667, 0.4395], ["N", 0.3333, 0.1667, 0.4395], ["N", 0.5, 0.5, 0.4395], ["N", 0.6667, 0.8333, 0.4395], ["N", 0.5, 0.0, 0.4395], ["N", 0.6667, 0.3333, 0.4395], ["N", 0.8333, 0.6667, 0.4395], ["N", 0.8333, 0.1667, 0.4395], ["Ga", 0.0, 0.5, 0.3956], ["Ga", 0.1667, 0.8333, 0.3956], ["Ga", 0.0, 0.0, 0.3956], ["Ga", 0.1667, 0.3333, 0.3956], ["Ga", 0.3333, 0.6667, 0.3956], ["Ga", 0.3333, 0.1667, 0.3956], ["Ga", 0.5, 0.5, 0.3956], ["Ga", 0.6667, 0.8333, 0.3956], ["Ga", 0.5, 0.0, 0.3956], ["Ga", 0.6667, 0.3333, 0.3956], ["Ga", 0.8333, 0.6667, 0.3956], ["Ga", 0.8333, 0.1667, 0.3956], ["N", 0.1667, 0.6667, 0.3813], ["N", 0.3333, 1.0, 0.3813], ["N", 0.1667, 0.1667, 0.3813], ["N", 0.3333, 0.5, 0.3813], ["N", 0.5, 0.8333, 0.3813], ["N", 0.5, 0.3333, 0.3813], ["N", 0.6667, 0.6667, 0.3813], ["N", 0.8333, 1.0, 0.3813], ["N", 0.6667, 0.1667, 0.3813], ["N", 0.8333, 0.5, 0.3813], ["N", 0.0, 0.8333, 0.3813], ["N", 1.0, 0.3333, 0.3813], ["H", 0.3333, 1.0, 0.3585], ["H", 0.1667, 0.1667, 0.3585], ["H", 0.3333, 0.5, 0.3585], ["H", 0.5, 0.8333, 0.3585], ["H", 0.6667, 0.6667, 0.3585], ["H", 0.6667, 0.1667, 0.3585], ["H", 0.8333, 0.5, 0.3585], ["H", 0.0, 0.8333, 0.3585], ["H", 1.0, 0.3333, 0.3585], ["Ga", 0.9973, 0.4938, 0.9996], ["Ga", 0.1676, 0.832, 0.9983], ["Ga", 0.9909, 0.9928, 0.9991], ["Ga", 0.1607, 0.3234, 0.9998], ["Ga", 0.3296, 0.6645, 0.9982], ["Ga", 0.335, 0.165, 0.0006], ["Ga", 0.5017, 0.4943, 0.9993], ["Ga", 0.6657, 0.8234, 0.9991], ["Ga", 0.5025, 0.999, 0.0088], ["Ga", 0.6688, 0.3318, 0.9998], ["Ga", 0.8381, 0.6639, 0.0013], ["Ga", 0.8273, 0.1561, 0.0009], ["N", 0.1646, 0.6636, 0.0137], ["N", 0.3331, 0.9966, 0.0147], ["N", 0.1636, 0.1585, 0.0141], ["N", 0.3323, 0.4966, 0.0125], ["N", 0.4995, 0.8286, 0.0138], ["N", 0.5011, 0.33, 0.0146], ["N", 0.6669, 0.6594, 0.0146], ["N", 0.8274, 0.9913, 0.0153], ["N", 0.6671, 0.1662, 0.0161], ["N", 0.8338, 0.4955, 0.0152], ["N", 0.0038, 0.8341, 0.0142], ["N", 0.9959, 0.326, 0.014], ["Ga", 0.1661, 0.6662, 0.0574], ["Ga", 0.3309, 0.9994, 0.0589], ["Ga", 0.1655, 0.1653, 0.0577], ["Ga", 0.3333, 0.4993, 0.0571], ["Ga", 0.5001, 0.8303, 0.0586], ["Ga", 0.5006, 0.3336, 0.058], ["Ga", 0.6668, 0.6653, 0.058], ["Ga", 0.833, 0.9987, 0.0582], ["Ga", 0.6688, 0.1691, 0.0595], ["Ga", 0.8337, 0.4996, 0.0582], ["Ga", 0.0008, 0.8341, 0.0577], ["Ga", 0.9998, 0.3329, 0.0578], ["N", 0.0, 0.5, 0.0725], ["N", 0.1667, 0.8333, 0.0725], ["N", 0.0, 0.0, 0.0725], ["N", 0.1667, 0.3333, 0.0725], ["N", 0.3333, 0.6667, 0.0725], ["N", 0.3333, 0.1667, 0.0725], ["N", 0.5, 0.5, 0.0725], ["N", 0.6667, 0.8333, 0.0725], ["N", 0.5, 0.0, 0.0725], ["N", 0.6667, 0.3333, 0.0725], ["N", 0.8333, 0.6667, 0.0725], ["N", 0.8333, 0.1667, 0.0725], ["Ga", 0.0, 0.5, 0.1163], ["Ga", 0.1667, 0.8333, 0.1163], ["Ga", 0.0, 0.0, 0.1163], ["Ga", 0.1667, 0.3333, 0.1163], ["Ga", 0.3333, 0.6667, 0.1163], ["Ga", 0.3333, 0.1667, 0.1163], ["Ga", 0.5, 0.5, 0.1163], ["Ga", 0.6667, 0.8333, 0.1163], ["Ga", 0.5, 0.0, 0.1163], ["Ga", 0.6667, 0.3333, 0.1163], ["Ga", 0.8333, 0.6667, 0.1163], ["Ga", 0.8333, 0.1667, 0.1163], ["N", 0.1667, 0.6667, 0.1306], ["N", 0.3333, 1.0, 0.1306], ["N", 0.1667, 0.1667, 0.1306], ["N", 0.3333, 0.5, 0.1306], ["N", 0.5, 0.8333, 0.1306], ["N", 0.5, 0.3333, 0.1306], ["N", 0.6667, 0.6667, 0.1306], ["N", 0.8333, 1.0, 0.1306], ["N", 0.6667, 0.1667, 0.1306], ["N", 0.8333, 0.5, 0.1306], ["N", 0.0, 0.8333, 0.1306], ["N", 1.0, 0.3333, 0.1306], ["Ga", 0.1667, 0.6667, 0.1745], ["Ga", 0.3333, 1.0, 0.1745], ["Ga", 0.1667, 0.1667, 0.1745], ["Ga", 0.3333, 0.5, 0.1745], ["Ga", 0.5, 0.8333, 0.1745], ["Ga", 0.5, 0.3333, 0.1745], ["Ga", 0.6667, 0.6667, 0.1745], ["Ga", 0.8333, 1.0, 0.1745], ["Ga", 0.6667, 0.1667, 0.1745], ["Ga", 0.8333, 0.5, 0.1745], ["Ga", 0.0, 0.8333, 0.1745], ["Ga", 1.0, 0.3333, 0.1745], ["N", 0.0, 0.5, 0.1888], ["N", 0.1667, 0.8333, 0.1888], ["N", 0.0, 0.0, 0.1888], ["N", 0.1667, 0.3333, 0.1888], ["N", 0.3333, 0.6667, 0.1888], ["N", 0.3333, 0.1667, 0.1888], ["N", 0.5, 0.5, 0.1888], ["N", 0.6667, 0.8333, 0.1888], ["N", 0.5, 0.0, 0.1888], ["N", 0.6667, 0.3333, 0.1888], ["N", 0.8333, 0.6667, 0.1888], ["N", 0.8333, 0.1667, 0.1888], ["Ga", 0.0, 0.5, 0.2326], ["Ga", 0.1667, 0.8333, 0.2326], ["Ga", 0.0, 0.0, 0.2326], ["Ga", 0.1667, 0.3333, 0.2326], ["Ga", 0.3333, 0.6667, 0.2326], ["Ga", 0.3333, 0.1667, 0.2326], ["Ga", 0.5, 0.5, 0.2326], ["Ga", 0.6667, 0.8333, 0.2326], ["Ga", 0.5, 0.0, 0.2326], ["Ga", 0.6667, 0.3333, 0.2326], ["Ga", 0.8333, 0.6667, 0.2326], ["Ga", 0.8333, 0.1667, 0.2326], ["N", 0.1667, 0.6667, 0.247], ["N", 0.3333, 1.0, 0.247], ["N", 0.1667, 0.1667, 0.247], ["N", 0.3333, 0.5, 0.247], ["N", 0.5, 0.8333, 0.247], ["N", 0.5, 0.3333, 0.247], ["N", 0.6667, 0.6667, 0.247], ["N", 0.8333, 1.0, 0.247], ["N", 0.6667, 0.1667, 0.247], ["N", 0.8333, 0.5, 0.247], ["N", 0.0, 0.8333, 0.247], ["N", 1.0, 0.3333, 0.247], ["H", 0.3333, 1.0, 0.2698], ["H", 0.1667, 0.1667, 0.2698], ["H", 0.3333, 0.5, 0.2698], ["H", 0.5, 0.8333, 0.2698], ["H", 0.6667, 0.6667, 0.2698], ["H", 0.6667, 0.1667, 0.2698], ["H", 0.8333, 0.5, 0.2698], ["H", 0.0, 0.8333, 0.2698], ["H", 1.0, 0.3333, 0.2698], ["Tm", 0.5059, 0.2073, 0.7008], ["Tm", 0.9113, 0.7978, 0.8712], ["O", 0.5665, 0.9213, 0.9065], ["O", 0.9901, 0.4842, 0.9584], ["O", 0.495, 0.0464, 0.7792], ["O", 0.1931, 0.7069, 0.7259], ["Tm", 0.4841, 0.909, 0.8115], ["O", 0.6945, 0.2931, 0.9011], ["O", 0.9659, 0.998, 0.958], ["O", 0.388, 0.6016, 0.8958], ["Sc", 0.4035, 0.4184, 0.868], ["O", 0.6735, 0.3294, 0.6707], ["O", 0.5056, 0.5105, 0.6694], ["Tm", 0.5988, 0.7901, 0.8738], ["O", 0.4294, 0.0341, 0.8422], ["Tm", 0.3259, 0.4851, 0.9378], ["O", 0.8047, 0.0178, 0.7214], ["O", 0.6653, 0.7964, 0.9589], ["O", 0.1852, 0.3712, 0.7836], ["Tm", 0.171, 0.0211, 0.6909], ["Tm", 0.0063, 0.1935, 0.7005], ["O", 0.7837, 0.1234, 0.9613], ["Tm", 0.0511, 0.2244, 0.882], ["Tm", 0.8889, 0.3138, 0.818], ["Sc", 0.8069, 0.9858, 0.8131], ["O", 0.8036, 0.1548, 0.7882], ["O", 0.5, 0.5464, 0.7817], ["Sc", 0.5162, 0.7188, 0.7515], ["O", 0.8521, 0.5125, 0.725], ["O", 0.8578, 0.1364, 0.9041], ["O", 0.6361, 0.8799, 0.7832], ["O", 0.3447, 0.7212, 0.7851], ["O", 0.9923, 0.0176, 0.6701], ["Tm", 0.8498, 0.2997, 0.9321], ["O", 0.5141, 0.3475, 0.7357], ["O", 0.9986, 0.8603, 0.7211], ["O", 0.1577, 0.8517, 0.7787], ["O", 0.3363, 0.6737, 0.9571], ["Sc", 0.7138, 0.4433, 0.8691], ["O", 0.3208, 0.0025, 0.7212], ["O", 0.7597, 0.812, 0.9029], ["O", 0.1651, 0.3369, 0.6695], ["O", 0.8602, 0.6208, 0.9017], ["Tm", 0.5152, 0.2779, 0.9288], ["Sc", 0.32, 0.8793, 0.7544], ["O", 0.3298, 0.5337, 0.7343], ["Tm", 0.2506, 0.0097, 0.8693], ["O", 0.6405, 0.964, 0.8448], ["Sc", 0.3402, 0.8365, 0.6921], ["Tm", 0.1267, 0.5143, 0.7527], ["O", 0.0569, 0.4159, 0.9007], ["O", 0.2043, 0.7327, 0.8987], ["O", 0.0932, 0.8381, 0.8455], ["Tm", 0.0227, 0.6603, 0.9336], ["Tm", 0.146, 0.2061, 0.8145], ["O", 0.4924, 0.6195, 0.8418], ["Tm", 0.6956, 0.5428, 0.7448], ["Sc", 0.668, 0.0204, 0.69], ["O", 0.8535, 0.6993, 0.6702], ["Tm", 0.7005, 0.6378, 0.9325], ["O", 0.0244, 0.517, 0.7979], ["Sc", 0.8392, 0.3575, 0.6974], ["Sc", 0.7835, 0.9714, 0.9341], ["O", 0.297, 0.2025, 0.8466], ["Tm", 0.6046, 0.0977, 0.8764], ["Tm", 0.9956, 0.6938, 0.8072], ["O", 0.177, 0.8427, 0.6694], ["O", 0.1896, 0.839, 0.9571], ["Tm", 0.8081, 0.8336, 0.6968], ["O", 0.4943, 0.0068, 0.6698], ["O", 0.2151, 0.4171, 0.8486], ["O", 0.7068, 0.2814, 0.8408], ["O", 0.9856, 0.5105, 0.6702], ["O", 0.3415, 0.1617, 0.9597], ["O", 0.5666, 0.4581, 0.8975], ["Tm", 0.3363, 0.548, 0.8082], ["O", 0.6724, 0.1752, 0.7198], ["O", 0.5524, 0.4132, 0.837], ["Tm", 0.3404, 0.5167, 0.6864], ["O", 0.9549, 0.1746, 0.8385], ["O", 0.1665, 0.1676, 0.7263], ["O", 0.2687, 0.3056, 0.9049], ["O", 0.9879, 0.016, 0.7947], ["Tm", 0.1018, 0.9929, 0.7598], ["Tm", 0.1598, 0.1243, 0.9368], ["O", 0.5044, 0.482, 0.9572], ["O", 0.675, 0.318, 0.9593], ["O", 0.8387, 0.1854, 0.6702], ["O", 0.6526, 0.6952, 0.7282], ["O", 0.8273, 0.6062, 0.8423], ["O", 0.8635, 0.6674, 0.961], ["O", 0.3366, 0.6875, 0.6673], ["O", 0.7697, 0.8137, 0.8394], ["O", 0.8011, 0.6403, 0.7849], ["O", 0.1605, 0.3052, 0.959], ["Sc", 0.6648, 0.6152, 0.8178], ["O", 0.6715, 0.8652, 0.6678], ["Tm", 0.4642, 0.2078, 0.8145], ["Tm", 0.3329, 0.3437, 0.7521], ["Tm", 0.0036, 0.6788, 0.6982], ["O", 0.2918, 0.1811, 0.7849], ["O", 0.4954, 0.8734, 0.7274], ["O", 0.0753, 0.0212, 0.8922], ["Tm", 0.3671, 0.8544, 0.9284], ["Sc", 0.6799, 0.0575, 0.754], ["Sc", 0.2067, 0.5661, 0.8796], ["O", 0.9981, 0.3553, 0.724], ["O", 0.3471, 0.1738, 0.6684], ["O", 0.4115, 0.0654, 0.9053]]}, "definitions": "The barrier for holes is the channel's valence edge less the insulator's, and that for electrons is the insulator's conduction edge less the channel's. By our own rule, the glass's valence edge passes over one filled level for every 20 anions, which in oxides usually puts it 0.2 to 0.7 eV under the highest, and with nitrogen can put it further. Its conduction edge passes over up to as many empty levels that are spread over fewer than ten atoms.", "run_times": ["r²SCAN and HSE06 on the channel's crystal in our DFT code (4 atoms): 11 s on 16 vCPUs (Intel Xeon).", "melt, quench and vibrations of the glass with PET-MAD, 6 runs (100 atoms): 1,256 to 1,985 s each on 4 vCPUs (AMD EPYC, Intel Xeon).", "r²SCAN relaxation of the glass in our DFT code, 6 runs (100 atoms): 142 to 377 s each on 16 vCPUs (Intel Xeon).", "levels of the glass in our DFT code, once with HSE06 and twice with dielectric-dependent PBE0, 6 runs (100 atoms): 324 to 745 s each on 16 vCPUs (Intel Xeon).", "melt and quench of the insulator on the channel with PET-MAD, 10 runs (277 atoms): 905 to 1,553 s each on 16 vCPUs (AMD EPYC, Intel Xeon).", "r²SCAN relaxation of the stack in our DFT code, 10 runs (367 atoms): 356 to 975 s each on 16 vCPUs (Intel Xeon)."]}